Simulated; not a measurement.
{"formula": "KBa2AsO", "space_group": "P4/mmm", "property": "band gap", "method": {"name": "HSE06, without phonons or spin–orbit coupling, but for the values that name the coupling", "program": "dft", "known_error": "In our tests on 150 semiconductors to which it gave 1 to 4 eV, HSE06 missed the measured gap by 0.3 eV on average, and was up to about 1 eV too narrow in ionic ones."}, "notes": ["In our tests on 16 gaps under 4 eV, HSE06 with the coupling was 0.2 eV narrower than measured on average, and it can be 1 eV narrower in an ionic crystal."], "values": {"band_gap_eV": 1.0, "gap_type": "direct", "valence_top_at": "Γ", "conduction_bottom_at": "Γ", "least_direct_gap_eV": 1.0, "band_gap_with_spin_orbit_eV": 0.92}, "structure": {"cell": {"a": 5.284, "c": 5.062}, "sites": [["K", "1a", 0, 0, 0], ["Ba", "2e", 0, 0.5, 0.5], ["As", "1c", 0.5, 0.5, 0], ["O", "1b", 0, 0, 0.5]], "relaxed_in": "r²SCAN+rVV10", "starting_structure": "a calculated one from the Alexandria database"}, "ground_state": {"method": "r²SCAN+rVV10", "program": "dft", "energy_above_hull_meV_per_atom": 38, "band_gap_eV": 0.73, "magnetic_order": "none"}, "notes_on_the_results": {"notes": ["The gap with spin–orbit coupling is HSE06's, less the 0.08 eV that the coupling takes from the gap in r²SCAN on this structure."]}, "run_times": {"this_property": ["HSE06 single point with band energies (5 atoms, 108 k-points, bands at 2 k-points): 13 s on 16 vCPUs (Intel Xeon).", "r²SCAN single point, 2 runs (5 atoms): 5 s (72 k-points) and 9 s (250 k-points) on 4 vCPUs (Intel Xeon).", "r²SCAN single point with band energies, 2 runs (5 atoms, 150 k-points): 7 s (bands at 3 k-points) and 12 s (bands at 90 k-points) on 4 vCPUs (Intel Xeon).", "r²SCAN+SOC single point with band energies (5 atoms, 96 k-points, with a search for the band edges over many further k-points): 5 s on 16 vCPUs (Intel Xeon).", "Together these used 7.0 vCPU-minutes.", "Of these, the runs added for a study of the band edges with spin–orbit coupling (methods run: r²SCAN, r²SCAN+SOC) used 3.5 vCPU-minutes.", "A calculation may also rest on runs that weren't added for it."]}}